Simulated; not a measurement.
{"formula": "PbGe(BO3)2", "space_group": "R-3", "property": "relaxed structure and formation energy", "method": {"name": "r²SCAN", "program": "dft", "known_error": "On oxides and halides in our tests, it missed measured formation enthalpies by 0.07 eV per atom and volumes by 1% on average. Its competing phases and elements may have used any of our builds. Put on one zero, their energies agreed within 0.13 meV per atom in nine of ten, but about one magnetic run in fifty ended in another state."}, "notes": ["A learned potential took the relaxation's first steps, and DFT finished it. No distortion of lower symmetry was looked for, except any that an order of spins or orbitals brings, so the crystal may be unstable against one.", "The values with spin–orbit coupling rest on a further run, with no atom moved. All the others leave it out. In our tests on four compounds of Pb, formation energies lay 0.12 eV per atom below measured enthalpies on average without the coupling, and 0.03 below with it.", "The hull is built from a list of measured and predicted phases of these elements, in the same method. Most of those were relaxed by a learned potential and then loosely by DFT, which in a few left the potential's cell as it was.", "Without spin–orbit coupling, which lowers free atoms of Tl, Pb, Bi and Po, the cohesive energy is too high.", "Our list of phases has no other structure of this formula, so none was compared.", "The gap in r²SCAN is typically 20 to 30% too narrow, by our tests.", "With spin–orbit coupling a gap in r²SCAN is usually too narrow, so it needn't be nearer the real one than the gap without."], "values": {"formation_energy_eV_per_atom": -2.113, "energy_above_hull_meV_per_atom": 26, "cohesive_energy_eV_per_atom": 5.73, "band_gap_eV": 4.51, "gap_is_direct": false, "least_direct_gap_eV": 5.09, "density_g_per_cm3": 5.98, "volume_Å3_per_atom": 11.03, "magnetic_order": "none", "formation_energy_with_spin_orbit_eV_per_atom": -2.077, "band_gap_with_spin_orbit_eV": 4.31, "least_direct_gap_with_spin_orbit_eV": 4.58, "dimensions_of_bonding": 3, "is_polar": false, "nearest_neighbours_Å": {"B–O": 1.38, "Ge–O": 1.89, "Pb–O": 2.57}, "neighbours": {"Pb": "6 O at 2.57 Å [PbO₆ octahedron, angles 83 to 97°]", "Ge": "6 O at 1.89 Å [GeO₆ octahedron]", "B": "3 O at 1.38 Å", "O": "1 B at 1.38 Å, 1 Ge at 1.89 Å (B–O–Ge 129°) and 1 Pb at 2.57 Å"}, "shortest_distances_of_other_pairs_Å": {"Pb–Ge": 3.91}, "lowest_mixture_of_other_formulas": [{"formula": "PbB4O7", "space_group": "Pmn2_1", "share_of_atoms": 0.6, "formation_energy_eV_per_atom": -2.424, "structure_is_from": "the Materials Project"}, {"formula": "PbGeO3", "space_group": "R-3", "share_of_atoms": 0.25, "formation_energy_eV_per_atom": -1.647, "structure_is_from": "the Materials Project"}, {"formula": "GeO2", "space_group": "P4_2/mnm", "share_of_atoms": 0.15, "formation_energy_eV_per_atom": -1.818, "structure_is_from": "the Materials Project"}], "energy_above_that_mixture_meV_per_atom": 26}, "structure": {"cell": {"a": 4.8, "c": 16.592}, "sites": [["Pb", "3a", 0, 0, 0], ["Ge", "3b", 0, 0, 0.5], ["B", "6c", 0, 0, 0.2284], ["O", "18f", 0.0202, 0.4186, 0.8997]], "relaxed_in": "r²SCAN", "before_relaxation": {"source": "a calculated one, made by putting other elements into a structure from the Materials Project or the Crystallography Open Database and relaxing it with the learned potential PET-OMat", "space_group": "R-3", "cell": {"a": 4.851, "c": 16.834}, "sites": [["Pb", "3a", 0, 0, 0], ["Ge", "3b", 0, 0, 0.5], ["B", "6c", 0, 0, 0.2281], ["O", "18f", 0.0216, 0.4182, 0.8998]]}}, "notes_on_the_results": {"notes": ["Through its 6 O, Pb shares corners with 6 Ge and 6 B. Through its 6 O, Ge shares corners with 6 Pb and 6 B. Through its 3 O, B shares corners with 3 Pb and 3 Ge.", "The formation energy is relative to fcc Pb, diamond Ge, α-rhombohedral B and O₂ molecules.", "No moments survive from a start with parallel spins.", "The band gap is indirect, from a point near k = (0.29, 0.09, 1.33) to the zone-boundary point k = (0, 0, 1.5). The least direct gap lies at a point near k = (0.29, −0.09, 0.44). Here k is in the reciprocal axes of the conventional cell."]}, "run_times": {"relaxation_and_ground_state": ["The learned potential PET-MAD, first guess at the structure, which DFT may not use (10 atoms): 12 s on 4 vCPUs (Intel Xeon).", "r²SCAN single point, 2 runs (10 atoms): 8 s (4×4×4 k-mesh) and 21 s (98 k-points, spin-polarised) on 4 vCPUs (Intel Xeon).", "r²SCAN relaxation (10 atoms, 98 k-points, 7 steps): 9 s on 4 vCPUs (Intel Xeon).", "r²SCAN relaxation (10 atoms, 432 k-points, 2 steps): 12 s on 16 vCPUs (Intel Xeon).", "r²SCAN single point with band energies, 3 runs (10 atoms, 98 k-points): from 6 s (bands at 38 k-points) to 12 s (bands at 140 k-points) on 4 vCPUs (Intel Xeon), summing to 27 s.", "r²SCAN+SOC single point with band energies (10 atoms, 4×4×4 k-mesh, bands at 12 k-points): 17 s on 4 vCPUs (Intel Xeon).", "r²SCAN+SOC single point with band energies (10 atoms, 4×4×4 k-mesh, with a search for the band edges over many further k-points): 8 s on 16 vCPUs (Intel Xeon).", "Together these used 12 vCPU-minutes."]}}